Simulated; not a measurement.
{"film": "amorphous In–Mg oxide (In:Mg = 5:1)", "defect": "one added H", "series": "Added H atoms in amorphous In–Mg oxide (In:Mg = 5:1), from site to site", "method": "Plane-wave PAW DFT in our DFT code, at the one k-point (¼, ¼, ¼) and at the film's own fixed lattice. r²SCAN found the structures, with the middle of a smooth cutoff at 330 eV in the searches and then at 540 eV. HSE06, DD-PBE0 and HISS are single points at those structures, at 510 eV. DD-PBE0 has 1/ε∞ = 0.254 of exact exchange, by the film's calculated ε∞, and HISS is a double range-separated hybrid. An even number of electrons was relaxed without spin, and then tested for a lower magnetic state in r²SCAN, but in the hybrids only at saddles with a narrow gap. \"HSE06, relaxed\" is no single point, but has each structure converged again in HSE06. At each charge DFT relaxed starting structures about the site, and for a full shell that stayed there a learned potential proposed more. The lowest form at the site was taken, which needn't be the lowest in the cell. Where hops were searched, it then settled, step by step, into any lower minimum that it reaches with its electrons kept, either over less than 0.2 eV or, if that minimum is no hop away, by a way no higher than its lowest hop. Values are for the settled form unless they say otherwise. H was searched throughout one sphere, of radius 3.5 Å about an O, so its forms lie at different places. At +1 it's a hydroxyl. At −1 it was searched as H⁻ on metal, and separately as a hydroxyl beside two electrons that metals trap within 4.2 Å of the H, and a level takes the lower of those in each method unless it says otherwise. That second search mostly began by drawing two metals together as the O between them made way, or by making room for a lone pair on any Sn, Sb or Ge. It had no learned potential, hops or settling, so how fast its form arises is unknown, and charge 0 wasn't started from it. A hop moves an O or H by over 1.5 Å to another site, or changes what an H is bonded to. It keeps any trapped electrons at every minimum and saddle on its way, and in r²SCAN has a barrier back of at least 0.15 eV. Its barrier is r²SCAN's highest saddle over the start, with no zero-point energy or correction for images. Where it has several, those within 0.1 eV of that one were tested too, and some lower ones, as where its prefactor is large. Its rate adds the waiting time over any of them that lengthens the wait by a quarter or more in some method. An untested one may still be the slowest. A rate is along that one way, and counts no time in any minimum but the start. A hop's end may fall further. A single hop may be undone, so these aren't the activation energies of diffusion. Climbing-image nudged elastic bands (NEBs) ran towards the likeliest neighbouring minima. A saddle was sought at each hump, and any that converged was relaxed down both sides, until saddles, or NEBs with no hump, joined the two ends, or a few rounds had run. The lowest hops found are given, with each sort of end in turn. Rates are from harmonic transition-state theory with quantum modes and no thermal expansion, times Skodje and Truhlar's tunnelling factor for a parabolic barrier. A prefactor is one saddle's rate divided by exp(−barrier/kT), so it includes the zero-point energy, which the barrier leaves out. Every method's rate has r²SCAN's prefactor, in which any other mode within 15 cm⁻¹ of zero counts as 15. The modes are the whole cell's, at the lower cutoff. Structures and charges are r²SCAN's. A metal counts as bonded to O and to H within 2.65 and 2.45 Å for In and 2.65 and 2.45 Å for Mg. A bond to O is broken or made if it passes that by 0.15 Å on both sides. Coordinates are in Å from the O, the vacant site, the H or the middle of two H.", "film's_making": "The film is modelled by 6 cubic and periodic cells of 145 atoms, with no surface and no hydrogen of their own. They're fully oxidised (In at +3, Mg at +2), so no cation dopes them, and they have no carriers. A learned potential cooled each from a melt, at 30 K/ps from 1,900 to 700 K, at no pressure. Its cations began mixed at random, and cells so small can't show whether they would separate. 2 more of this film's cells were dropped for beginning to crystallise. r²SCAN relaxed the cells to zero pressure, though a cube keeps a shear stress, mostly of 1 to 2 GPa, and aged them: it put a vacancy (neutral, and +2) or a proton at each O, or a hydride beside each metal atom, relaxed, undid that and relaxed again, and kept forms that were over 0.04 eV lower with no O–O or metal–metal bond. A wider search can still find lower ones. A sputtered or ALD film isn't made so, and its structure may differ.", "known_errors": "A random sample of defects was repeated, across some tens of amorphous oxides of In or Sn with various other cations. At the same structures, 55 r²SCAN barriers differed in VASP by 0.04 eV (root mean square; 5% of their mean). Against the RPA at the same structures, 227 barriers differed by 14% of their mean in r²SCAN, 8% in HSE06, 7% in DD-PBE0 and 18% in HISS (root mean squares). On average r²SCAN's were 7% lower, and HISS's 7% higher. The following tests are of the same methods in amorphous In–Ga–Zn oxides, and not in this film. At 34 sites r²SCAN's search was repeated with twice the effort and another seed. Of their 50 lowest barriers, 37 stayed within 0.05 eV. The rest moved by a median of 24%, and three several-fold, mostly as the defect began in another form. At the full cutoff and with opposite finite differences, 12 hops' r²SCAN prefactors moved by 0.08 of a decade (root mean square; 20%), but the harmonic approximation itself wasn't tested. Converged again in cells eight times as large, in r²SCAN at the lower cutoff, 61 barriers moved by 0.10 eV (root mean square; 12% of their mean), and most where the defect rearranges the film widely. Nine more had saddles whose filled level lay over r²SCAN's conduction edge or within 0.3 eV of it, and at least four of those ionised. Even with their electrons kept at the defect, the nine fell by 25% on average (17% in HSE06 at those structures), and two by over 75%. ", "lab_check": "Nothing that this method gives for defects in this film has been checked against measurements. Against six measured amorphous oxides with Sn or Mg, HSE06's gaps were on average 31% too narrow, and HISS's and DD-PBE0's 12 and 15% off (root mean squares). What follows is of the same method in oxides of In, Ga and Zn alone. We found no measurement of single hops in a film, or of H⁻'s, so only H⁺'s long-range diffusion was tested. For H⁺ in crystalline In₂O₃, HSE06's diffusivity at 450 °C was 6 times the measured one, within our bar of 30 times, but its activation energy was 44% (0.21 eV) too high, which misses our bar of 25%. In amorphous InGaZnO₄, HSE06's diffusivity (a geometric mean of eight cells) was off from four measured ones by a factor of 12 (from the logarithms' root mean square), within the bar of 30, being about 12 times too low at 100 °C and 19 times too high at 400. Its activation energy was 54% (0.44 eV) over the slope through those four, which misses the bar of 25%, and the other methods' were 46 to 68% over. The search was widened after the first comparison, in which HSE06 had a factor of 14 and 61%. The four are from one study, by way of a later paper's figure, of films rich in H whose ratio we took to be 1:1:1, and don't lie on one line: deuterium's slope up to 200 °C is 0.89 eV, and H's from 300 °C is 1.29. In crystalline ZnO, where we set no bar as measured slopes disagree, HSE06's diffusivity at 300 °C was about 85 times two measured ones, which traps may lower. Models of films' anneals and transistors' drift that were built on like calculations have missed their tests against measurements.", "cell": {"atoms": "In50 Mg10 O85", "side_Å": 12.32, "film's_density_g/cm³": 6.47}, "site": "cell 3, site 144, an O that was chosen at random, apart from its cell's others", "charges": [{"charge": "+1", "start": {"hydrogen_is": "a hydroxyl", "hydrogen": [{"nearest_O_Å": 0.975, "next_O_Å": 1.87, "between_those_O_Å": 2.62, "nearest_O's_metals": "Mg at 2.06 Å (6 O), In at 2.26 Å (6 O), In at 2.34 Å (5 O)", "Bader_charge_e": 0.58}]}, "search": "21 relaxations at neighbouring places, 23 NEBs and 29 saddles", "hops": [{"hop": "the proton moves to another O", "saddles_on_the_way": 1, "H_moves_Å": [1.97], "film's_change": {"furthest_move": "O by 1.77 Å", "move_over_0.5_Å": "3 O and 2 In", "bonds_broken": "2 In–O and 3 Mg–O", "bonds_made": "3 In–O and 2 Mg–O"}, "saddle": {"its_unstable_mode_moves_most": "O", "hydrogen": [{"nearest_O_Å": 1.02, "next_O_Å": 1.53, "between_those_O_Å": 2.48, "nearest_O's_metals": "In at 2.11 Å (5 O), Mg at 2.16 Å (5 O), In at 2.23 Å (6 O)", "Bader_charge_e": 0.62}], "moving_O's_metals": "Mg at 1.94 Å (5 O), In at 2.12 Å (6 O), In at 2.55 Å (6 O)", "atoms_within_3.5_Å_of_the_moving_O_xyz": "O 0.00 0.00 0.00; H 0.59 0.73 1.21; Mg -1.04 1.62 -0.23; In -0.72 -1.76 -0.94; O 0.55 1.02 2.19; In -0.29 -1.05 2.30; O -1.41 -2.28 0.99; O -2.67 -0.25 -1.15; O 1.35 -2.46 -0.84; O 0.52 2.94 0.01; In 2.78 -1.10 -0.12; In 1.94 1.94 -1.20; O 1.94 -1.33 1.87; O 2.95 0.91 0.29; O -0.35 -1.47 -2.95; O -2.17 -0.15 2.51; O -1.49 2.22 -2.03; In -3.14 -0.83 0.85; O 1.86 0.64 -2.80", "imaginary_wavenumber_cm⁻¹": 81}, "end": {"hydrogen_is": "a hydroxyl", "hydrogen": [{"nearest_O_Å": 1.018, "next_O_Å": 1.56, "between_those_O_Å": 2.55, "nearest_O's_metals": "Mg at 2.06 Å (5 O), In at 2.14 Å (6 O), In at 2.19 Å (6 O)", "Bader_charge_e": 0.61}]}, "end_over_the_start_eV": {"r²SCAN": 0.22, "HSE06": 0.4, "DD-PBE0": 0.41, "HISS": 0.56, "HSE06, relaxed": 0.38}, "barrier_eV": {"r²SCAN": 0.73, "HSE06": 0.83, "DD-PBE0": 0.83, "HISS": 0.95, "HSE06, relaxed": 0.79}, "barrier's_range_across_methods": {"eV": 0.22, "percent_of_their_mean": 27}, "zero-point_change_eV": -0.08, "rates": {"100 °C": {"prefactor_THz": 190.0, "log10_of_the_rate_per_second": {"r²SCAN": 4.5, "HSE06": 3.1, "DD-PBE0": 3.1, "HISS": 1.5, "HSE06, relaxed": 3.6}, "range_in_decades": 3.0, "H's_rate_over_D's": 1.3}, "250 °C": {"prefactor_THz": 130.0, "log10_of_the_rate_per_second": {"r²SCAN": 7.1, "HSE06": 6.1, "DD-PBE0": 6.1, "HISS": 5.0, "HSE06, relaxed": 6.5}, "range_in_decades": 2.1, "H's_rate_over_D's": 1.2}, "400 °C": {"prefactor_THz": 100.0, "log10_of_the_rate_per_second": {"r²SCAN": 8.6, "HSE06": 7.8, "DD-PBE0": 7.8, "HISS": 6.9, "HSE06, relaxed": 8.1}, "range_in_decades": 1.7, "H's_rate_over_D's": 1.2}}}, {"hop": "the proton moves to another O", "saddles_on_the_way": 2, "at_the_highest": "H turns on its O", "H_moves_Å": [3.4], "film's_change": {"furthest_move": "O by 1.02 Å", "move_over_0.5_Å": "7 O and 3 In", "bonds_broken": "4 In–O and 1 Mg–O", "bonds_made": "4 In–O and 1 Mg–O"}, "saddle": {"its_unstable_mode_moves_most": "H", "hydrogen": [{"nearest_O_Å": 0.964, "next_O_Å": 2.29, "between_those_O_Å": 2.92, "nearest_O's_metals": "Mg at 2.04 Å (5 O), In at 2.22 Å (6 O)", "Bader_charge_e": 0.44}], "atoms_within_3.5_Å_of_the_moving_H_xyz": "H 0.00 0.00 0.00; O 0.63 0.16 -0.72; Mg -0.12 2.01 -0.28; In 0.59 -0.61 2.10; In 0.03 -1.91 -1.24; O -0.44 -2.10 0.80; O 0.67 1.50 1.74; O -2.07 -0.43 -1.33; In -2.40 -0.86 0.71; O -1.47 -0.19 2.39; O -0.94 2.21 -2.14; O -1.85 2.57 0.71; O 2.70 -1.23 1.49; O 2.11 -2.42 -1.06", "imaginary_wavenumber_cm⁻¹": 301}, "end": {"hydrogen_is": "a hydroxyl", "hydrogen": [{"nearest_O_Å": 0.98, "next_O_Å": 1.8, "between_those_O_Å": 2.68, "nearest_O's_metals": "In at 2.22 Å (5 O), In at 2.31 Å (6 O), In at 2.54 Å (6 O), In at 2.61 Å (6 O)", "Bader_charge_e": 0.58}]}, "end_over_the_start_eV": {"r²SCAN": 0.24, "HSE06": 0.34, "DD-PBE0": 0.35, "HISS": 0.44, "HSE06, relaxed": 0.33}, "barrier_eV": {"r²SCAN": 1.07, "HSE06": 0.98, "DD-PBE0": 0.99, "HISS": 0.91, "HSE06, relaxed": 0.98}, "barrier's_range_across_methods": {"eV": 0.16, "percent_of_their_mean": 16}, "zero-point_change_eV": -0.01, "rates": {"100 °C": {"prefactor_THz": 3.2, "log10_of_the_rate_per_second": {"r²SCAN": -2.0, "HSE06": -0.8, "DD-PBE0": -0.8, "HISS": 0.2, "HSE06, relaxed": -0.7}, "range_in_decades": 2.2, "H's_rate_over_D's": 1.3}, "250 °C": {"prefactor_THz": 3.3, "log10_of_the_rate_per_second": {"r²SCAN": 2.2, "HSE06": 3.0, "DD-PBE0": 3.0, "HISS": 3.7, "HSE06, relaxed": 3.1}, "range_in_decades": 1.5, "H's_rate_over_D's": 1.2}, "400 °C": {"prefactor_THz": 3.4, "log10_of_the_rate_per_second": {"r²SCAN": 4.5, "HSE06": 5.2, "DD-PBE0": 5.2, "HISS": 5.7, "HSE06, relaxed": 5.2}, "range_in_decades": 1.2, "H's_rate_over_D's": 1.2}}}, {"hop": "the proton moves to another O", "saddles_on_the_way": 3, "H_moves_Å": [3.36], "film's_change": {"furthest_move": "In by 1.07 Å", "move_over_0.5_Å": "2 In and 6 O", "bonds_broken": "4 In–O and 1 Mg–O", "bonds_made": "3 In–O and 1 Mg–O"}, "saddle": {"its_unstable_mode_moves_most": "H", "hydrogen": [{"nearest_O_Å": 1.183, "next_O_Å": 1.32, "between_those_O_Å": 2.49, "nearest_O's_metals": "In at 2.14 Å (6 O), In at 2.24 Å (6 O), Mg at 2.31 Å (5 O), In at 2.50 Å (6 O)", "Bader_charge_e": 0.57}], "atoms_within_3.5_Å_of_the_moving_H_xyz": "H 0.00 0.00 0.00; O -0.55 0.84 -0.63; O 0.65 -0.74 0.88; Mg 0.29 1.10 1.50; In -1.12 -0.70 -2.00; O -1.88 -1.58 -0.04; O 1.45 2.24 0.44; In 0.22 -2.76 0.18; In 2.94 1.00 -0.17; In -2.06 2.38 0.00; O -1.55 1.67 2.18; O 0.61 -2.48 -1.86; O 2.88 -0.43 -1.69; O -0.04 0.72 -3.30; In 0.05 2.61 -2.28; In -2.10 -1.86 2.05", "imaginary_wavenumber_cm⁻¹": 995}, "end": {"hydrogen_is": "a hydroxyl", "hydrogen": [{"nearest_O_Å": 0.989, "next_O_Å": 1.66, "between_those_O_Å": 2.53, "nearest_O's_metals": "Mg at 2.07 Å (5 O), In at 2.11 Å (4 O), In at 2.28 Å (6 O)", "Bader_charge_e": 0.59}]}, "end_over_the_start_eV": {"r²SCAN": 0.23, "HSE06": 0.2, "DD-PBE0": 0.21, "HISS": 0.18, "HSE06, relaxed": 0.19}, "barrier_eV": {"r²SCAN": 1.09, "HSE06": 1.13, "DD-PBE0": 1.14, "HISS": 1.19, "HSE06, relaxed": 1.12}, "barrier's_range_across_methods": {"eV": 0.11, "percent_of_their_mean": 9}, "zero-point_change_eV": -0.15, "other_saddles_that_slow_it": [{"over_r²SCAN's_highest_eV": {"r²SCAN": -0.01, "HSE06": -0.15, "DD-PBE0": -0.15, "HISS": -0.28}, "imaginary_wavenumber_cm⁻¹": 301, "zero-point_change_eV": -0.01, "prefactor_THz": {"100 °C": 3.2, "250 °C": 3.3, "400 °C": 3.4}}], "rates": {"100 °C": {"prefactor_THz": 480.0, "log10_of_the_rate_per_second": {"r²SCAN": -2.0, "HSE06": -1.0, "DD-PBE0": -1.1, "HISS": -1.4, "HSE06, relaxed": -0.8}, "range_in_decades": 1.2, "H's_rate_over_D's": 1.3}, "250 °C": {"prefactor_THz": 110.0, "log10_of_the_rate_per_second": {"r²SCAN": 2.1, "HSE06": 2.8, "DD-PBE0": 2.7, "HISS": 2.5, "HSE06, relaxed": 2.9}, "range_in_decades": 0.8, "H's_rate_over_D's": 1.3}, "400 °C": {"prefactor_THz": 51.0, "log10_of_the_rate_per_second": {"r²SCAN": 4.4, "HSE06": 4.9, "DD-PBE0": 4.9, "HISS": 4.7, "HSE06, relaxed": 5.0}, "range_in_decades": 0.6, "H's_rate_over_D's": 1.3}}, "notes": ["Its rates, and H's over D's (in r²SCAN), count the other saddle given too, while the barrier and the prefactor beside them are those of r²SCAN's highest alone. A height over it is from single points at both saddles, as the search left them, with spin tested only at a narrow gap. Relaxed HSE06 takes HSE06's."]}]}, {"charge": "−1", "start": {"hydrogen_is": "H on metal", "hydrogen": [{"nearest_O_Å": 2.437, "its_metals": "In at 1.88 Å (5 O), In at 1.93 Å (4 O)", "Bader_charge_e": -0.44}]}, "search": "58 relaxations at neighbouring places, 24 NEBs and 27 saddles", "ionising": "It can give electrons to the conduction band, as it becomes a hydroxyl. In r²SCAN the lowest such way found has its top 0.78 eV over the start. That is only an upper bound, and has no rate, since the band lies well over its true edge at this k-point.", "hops": [{"hop": "H moves among the metals", "saddles_on_the_way": 2, "H_moves_Å": [2.27], "film's_change": {"furthest_move": "O by 1.17 Å", "move_over_0.5_Å": "2 O", "bonds_broken": "2 In–O", "bonds_made": "3 In–O"}, "saddle": {"its_unstable_mode_moves_most": "H", "hydrogen": [{"nearest_O_Å": 2.259, "its_metals": "In at 1.78 Å (4 O)", "Bader_charge_e": -0.38}], "atoms_within_3.5_Å_of_the_moving_H_xyz": "H 0.00 0.00 0.00; In 1.54 0.59 0.67; O -2.07 0.88 0.22; O 1.74 -1.11 -0.96; Mg -1.20 0.57 2.08; O 0.16 1.88 1.62; In -2.32 -0.95 -0.89; In 0.86 0.09 -2.57; O -1.35 0.37 -2.38; O -1.15 -1.42 2.24; In -1.36 2.26 -1.31; O -0.68 -2.84 -0.72; O 0.92 2.31 -1.91; O 2.62 -0.35 2.19", "imaginary_wavenumber_cm⁻¹": 204}, "end": {"hydrogen_is": "H on metal", "hydrogen": [{"nearest_O_Å": 2.229, "its_metals": "In at 1.80 Å (4 O), Mg at 2.15 Å (5 O)", "Bader_charge_e": -0.45}]}, "end_over_the_start_eV": {"r²SCAN": 0.27, "HSE06": 0.37, "DD-PBE0": 0.37, "HISS": 0.47, "HSE06, relaxed": 0.35}, "barrier_eV": {"r²SCAN": 0.46, "HSE06": 0.51, "DD-PBE0": 0.51, "HISS": 0.62, "HSE06, relaxed": 0.48}, "barrier's_range_across_methods": {"eV": 0.16, "percent_of_their_mean": 32}, "zero-point_change_eV": -0.07, "other_saddles_that_slow_it": [{"over_r²SCAN's_highest_eV": {"r²SCAN": -0.08, "HSE06": -0.12, "DD-PBE0": -0.12, "HISS": -0.18}, "imaginary_wavenumber_cm⁻¹": 127, "zero-point_change_eV": -0.02, "prefactor_THz": {"100 °C": 14.0, "250 °C": 14.0, "400 °C": 14.0}}], "rates": {"100 °C": {"prefactor_THz": 82.0, "log10_of_the_rate_per_second": {"r²SCAN": 7.5, "HSE06": 7.0, "DD-PBE0": 7.0, "HISS": 5.5, "HSE06, relaxed": 7.4}, "range_in_decades": 2.0, "H's_rate_over_D's": 1.2}, "250 °C": {"prefactor_THz": 66.0, "log10_of_the_rate_per_second": {"r²SCAN": 9.1, "HSE06": 8.8, "DD-PBE0": 8.8, "HISS": 7.8, "HSE06, relaxed": 9.1}, "range_in_decades": 1.3, "H's_rate_over_D's": 1.1}, "400 °C": {"prefactor_THz": 61.0, "log10_of_the_rate_per_second": {"r²SCAN": 10.0, "HSE06": 9.8, "DD-PBE0": 9.8, "HISS": 9.1, "HSE06, relaxed": 10.0}, "range_in_decades": 1.0, "H's_rate_over_D's": 1.1}}, "notes": ["Its rates, and H's over D's (in r²SCAN), count the other saddle given too, while the barrier and the prefactor beside them are those of r²SCAN's highest alone. A height over it is from single points at both saddles, as the search left them, with spin tested only at a narrow gap. Relaxed HSE06 takes HSE06's."]}, {"hop": "H moves among the metals", "saddles_on_the_way": 3, "H_moves_Å": [3.37], "film's_change": {"furthest_move": "O by 1.10 Å", "move_over_0.5_Å": "5 O", "bonds_broken": "5 In–O", "bonds_made": "4 In–O"}, "saddle": {"its_unstable_mode_moves_most": "H", "hydrogen": [{"nearest_O_Å": 2.099, "its_metals": "In at 1.68 Å (4 O), In at 2.30 Å (5 O), In at 2.42 Å (6 O)", "Bader_charge_e": -0.34}], "atoms_within_3.5_Å_of_the_moving_H_xyz": "H 0.00 0.00 0.00; In 1.38 -0.78 0.56; O -1.98 -0.16 0.67; In -1.85 0.51 -1.26; In -1.06 1.49 1.58; O 1.46 1.70 1.09; O -0.90 2.28 -0.56; O 1.61 0.61 -1.97; O 0.76 -2.55 -0.33; In 1.36 2.44 -1.01; O -1.83 -1.34 -2.14; In -1.16 -3.06 -1.01; O -0.78 1.16 -3.14; In -2.24 -1.60 2.11", "imaginary_wavenumber_cm⁻¹": 178}, "end": {"hydrogen_is": "H on metal", "hydrogen": [{"nearest_O_Å": 2.102, "its_metals": "In at 1.76 Å (5 O), In at 2.38 Å (5 O)", "Bader_charge_e": -0.37}]}, "end_over_the_start_eV": {"r²SCAN": 0.89, "HSE06": 0.87, "DD-PBE0": 0.87, "HISS": 0.92, "HSE06, relaxed": 0.78}, "barrier_eV": {"r²SCAN": 1.48, "HSE06": 1.28, "DD-PBE0": 1.28, "HISS": 1.21, "HSE06, relaxed": 1.24}, "barrier's_range_across_methods": {"eV": 0.26, "percent_of_their_mean": 20}, "zero-point_change_eV": 0.03, "rates": {"100 °C": {"prefactor_THz": 3.5, "log10_of_the_rate_per_second": {"r²SCAN": -7.4, "HSE06": -4.8, "DD-PBE0": -4.8, "HISS": -3.9, "HSE06, relaxed": -4.2}, "range_in_decades": 3.6, "H's_rate_over_D's": 1.0}, "250 °C": {"prefactor_THz": 4.7, "log10_of_the_rate_per_second": {"r²SCAN": -1.6, "HSE06": 0.3, "DD-PBE0": 0.3, "HISS": 1.0, "HSE06, relaxed": 0.7}, "range_in_decades": 2.5, "H's_rate_over_D's": 1.1}, "400 °C": {"prefactor_THz": 5.5, "log10_of_the_rate_per_second": {"r²SCAN": 1.7, "HSE06": 3.1, "DD-PBE0": 3.1, "HISS": 3.6, "HSE06, relaxed": 3.4}, "range_in_decades": 2.0, "H's_rate_over_D's": 1.1}}}]}], "note_on_the_runs": "A run of rough relaxations has up to four, with the time of all and the steps of the longest.", "run_times": ["rough r²SCAN relaxations of a search, in our DFT code, 23 runs (146 atoms): 93 to 1,744 s each on 4 vCPUs (AMD EPYC, Intel Xeon).", "rough r²SCAN bands, with their saddles and descents, in our DFT code, 47 runs (146 atoms): 148 to 3,065 s each on 4 vCPUs (AMD EPYC, Intel Xeon).", "r²SCAN saddle search and single point, in our DFT code, 6 runs (146 atoms): 150 to 552 s each on 8 vCPUs (AMD EPYC, Intel Xeon).", "single points in HSE06, DD-PBE0, HISS, with the search for lower states, in our DFT code, 10 runs (146 atoms): 37 to 58 s each on one H100.", "HSE06 saddle search and single point, in our DFT code, 5 runs (146 atoms): 29 to 45 s each on one H100.", "r²SCAN relaxation and single point, in our DFT code, 5 runs (146 atoms): 122 to 268 s each on 8 vCPUs (AMD EPYC, Intel Xeon).", "HSE06 relaxation and single point, in our DFT code, 5 runs (146 atoms): 22 to 37 s each on one H100.", "the whole cell's rough r²SCAN force constants, by finite differences, in our DFT code, 8 runs (146 atoms): 138 to 216 s each on one H100.", "single points in r²SCAN, HSE06, DD-PBE0, HISS, with the search for lower states, in our DFT code, 4 runs (146 atoms): 36 to 37 s each on one H100."]}